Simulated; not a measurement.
{"formula": "Sr2(O2)Br3", "space_group": "C2/m", "property": "effective masses", "method": {"name": "r²SCAN+rVV10 without spin–orbit coupling or phonons, as the bare bands' conductivity masses, averaged over each edge's carriers at 300 K", "program": "The DFT code and BoltzTraP2 26.3.1"}, "notes": ["A carrier's mass is the harmonic mean over directions.", "The distance to the next band is the least at one k-point, among the states within 0.1 eV of the edge.", "The moments are held in their order, which a real crystal may have lost at 300 K. Another order, even of nearly the same energy, can halve or double a heavy mass.", "Values are capped at 50 mₑ. A heavier mass is only rough, and the interpolation's noise can make it far too light.", "The remaining notes are on the crystal's structure and ground state.", "Where the moments lie on non-metals, the gap in r²SCAN+rVV10 can be far narrower than a hybrid functional's.", "r²SCAN+rVV10 can choose the wrong magnetic order, or give one to a crystal that really has none."], "caution": "Some of these results are doubtful; see the notes after them.", "values": {"electron_mass_mₑ": 29, "electron_masses_by_direction_mₑ": {"along b": 13, "along c": 44, "along a": "over 50"}, "electron_density_of_states_mass_mₑ": 14, "effective_density_of_conduction_states_at_300_K_per_cm3": 1.3e+21, "distance_to_the_next_conduction_band_of_its_spin_eV": 2.47, "hole_mass_mₑ": 13, "hole_masses_by_direction_mₑ": {"along a": 8.7, "along b": 16, "normal to the ab plane": 21}, "hole_density_of_states_mass_mₑ": 9.1, "effective_density_of_valence_states_at_300_K_per_cm3": 6.9e+20, "distance_to_the_next_valence_band_of_its_spin_eV": 0.33}, "structure": {"cell": {"a": 13.707, "b": 4.519, "c": 5.993, "beta": 89.69}, "sites": [["Sr", "4i", 0.3709, 0, 0.737], ["O", "4g", 0, 0.3517, 0], ["Br", "2c", 0, 0, 0.5], ["Br", "4i", 0.281, 0, 0.2449]], "relaxed_in": "r²SCAN+rVV10", "starting_structure": "a calculated one from the Alexandria database"}, "ground_state": {"method": "r²SCAN+rVV10", "program": "dft", "energy_above_hull_meV_per_atom": 55, "magnetic_order": "antiferromagnetic"}, "notes_on_the_results": {"notes": ["Electrons: 12.6 mₑ along b, 44.5 along c and 340 along a, with a harmonic mean of 28.7. Their density-of-states mass, with all bands and valleys, is 14.1 mₑ. At the edge's own wavevector, the next band of its spin lies 3.72 eV higher. Among the states within 0.1 eV of the edge, that vertical distance falls to about 2.47 eV.", "The gap of these bands, 1.73 eV, is well under HSE06's, 3.36, so their edges may be other states than the real ones, or have other shapes.", "The magnetic cell is twice as large as the crystal's primitive cell. That folds the bands, so the next band can be the same one, brought from another wavevector."], "on_the_method": {"known_error": "We have no test on magnets or on bands as narrow as its electrons' and holes', whose masses depend strongly on the functional, and whose real carriers often hop as small polarons."}}, "run_times": {"this_property": ["r²SCAN+rVV10 single point with band energies, 4 runs (14 atoms, 96 k-points, spin-polarised): from 32 s (bands at 50 k-points) to 97 s (bands at 320 k-points) on 16 vCPUs (Intel Xeon), summing to 4.3 min.", "BoltzTraP2, band interpolation and Boltzmann transport (14 atoms, 6 bands, 204 irreducible k-points): 3 s on 4 vCPUs (AMD EPYC).", "Together these used 68 vCPU-minutes."]}}